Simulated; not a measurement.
{"formula": "Ag2CuFeF7", "space_group": "C2/c", "property": "refractive index and optical absorption", "method": {"name": "r²SCAN+U by independent particles, moved to HSE06's gap, without excitons, local fields, phonons or spin–orbit coupling", "program": "dft", "known_error": "We have no test on magnets, and in our tests on 54 other crystals with direct gaps over 1.2 eV, it missed the refractive index measured below the gap by 3% on average."}, "notes": ["The onsets share the error of HSE06's gap. In our tests on 44 magnetic insulators of 3d metals, HSE06 missed the measured gap, mostly an edge of absorption, by 0.7 eV on average, and was usually too wide.", "Coordinates of k are in the reciprocal axes of the conventional cell.", "The remaining notes are on the crystal's structure and ground state.", "r²SCAN+U can choose the wrong magnetic order, or give one to a crystal that really has none."], "caution": "Some of these results are doubtful; see the notes after them.", "values": {"refractive_index_at_long_wavelengths": 1.69, "electronic_permittivity": 2.85, "refractive_index_at_589_nm": 1.74, "refractive_index_at_589_nm_by_polarisation": {"at 14° from c": 1.68, "at 20° from a": 1.74, "along b": 1.81}, "birefringence_at_long_wavelengths": 0.087, "birefringence_at_589_nm": 0.127, "abbe_number": 13, "onset_of_direct_absorption_at_1_per_μm_eV": 3.11, "onset_above_band_gap_eV": 0.02, "onset_of_direct_absorption_at_10_per_μm_eV": 3.22, "direct_absorption_at_589_nm_per_μm": 0, "efficiency_of_an_ideal_solar_cell_0.5_μm_thick_by_direct_absorption_percent": 3.4}, "structure": {"cell": {"a": 12.566, "b": 7.474, "c": 7.552, "beta": 124.05}, "sites": [["Ag", "4a", 0, 0, 0], ["Ag", "4c", 0.25, 0.25, 0], ["Cu", "4d", 0.25, 0.25, 0.5], ["Fe", "4b", 0, 0.5, 0], ["F", "4e", 0, 0.5697, 0.25], ["F", "8f", 0.1156, 0.3073, 0.149], ["F", "8f", 0.1419, 0.3364, 0.5943], ["F", "8f", 0.1577, 0.0316, 0.4231]], "relaxed_in": "r²SCAN+U (U = 2.5 eV on Fe)", "starting_structure": "a guess, made by putting other elements into another crystal's structure, and relaxing or resizing it with learned potentials"}, "ground_state": {"method": "r²SCAN+U", "program": "dft", "energy_above_hull_meV_per_atom": 7, "magnetic_order": "antiferromagnetic"}, "notes_on_the_results": {"notes": ["Every transition is moved up by 1.69 eV, which makes the least direct gap 3.11 eV, as in HSE06. The band gap in HSE06 is 3.08 eV, and without phonons nothing is absorbed between the two.", "The transition across r²SCAN+U's least direct gap, at the zone-boundary point k = (1, 0, 0), is forbidden or nearly so: its Kane energy 2|p|²/m is under 0.01 eV. No transition at that point up to 3.0 eV higher has a mean Kane energy of 1 eV.", "The polarisations' onsets lie close together: their spread, from where one reaches 1 per μm to where all do, is 0.05 eV.", "Up to 10 eV, the mean ε₂, smoothed by 0.1 eV, has 6 peaks, of which the lowest in energy and the most prominent are 1.6 at 3.6 eV, 0.90 at 4.2 eV, 1.8 at 7.8 eV and 1.8 at 8.7 eV.", "Sunlight (AM1.5G) offers 1.4 mA/cm² above the band gap of 3.08 eV, of which a film 500 nm thick on a mirror, with no reflection at its front, absorbs 1.3. With only the radiative loss of a perfect absorber with that gap, a film's efficiency would be 3.4%. That is as uncertain as the absorption near the edge.", "The shift exceeds the gap that it corrects, so the strength of the absorption near the edge is uncertain. Where that absorption is strong, the index is uncertain too, even at long wavelengths. In a magnet one shift for all transitions is crude, and those within an ion's own shell, which colour many such crystals, are missing.", "The remaining notes are on the crystal's structure and ground state.", "The crystal's relaxation began in space group Imma with 22 atoms in the primitive cell, and didn't keep that symmetry.", "The crystal has moments on Cu, which has no U, and in our tests on such compounds the gap in r²SCAN+U was typically a third of HSE06's."]}, "run_times": {"this_property": ["HSE06 single point with band energies (22 atoms, 3×3×3 k-mesh, bands at 8 k-points, spin-polarised): 80 s on 16 vCPUs (AMD EPYC).", "r²SCAN+U single point with independent-particle optics (22 atoms, 5×5×5 k-mesh, 197 bands, k·p interpolation between the k-points, spin-polarised): 2.7 min on 16 vCPUs (AMD EPYC).", "r²SCAN+U single point with independent-particle optics (22 atoms, 5×5×5 k-mesh, 1 k-point for the optics, 39 empty bands, spin-polarised): 91 s on 16 vCPUs (AMD EPYC).", "Together these used 88 vCPU-minutes."]}}